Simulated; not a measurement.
{"layers_of": "O", "formula": "O", "series": "Only the coverage changes.", "face": "γ-TiAl(110)", "about": "Part of a network of reactions for the thermal atomic layer deposition of TiAl on itself. The slab was cut from the crystal at rev-vdW-DF2's lattice (a = 2.808, c = 4.064 Å), and is 8.4 Å thick, with its lowest 57% of atoms held and Al outermost. Its indices are those of the usual four-atom cell, whose a is √2 times that one. In rev-vdW-DF2 it had the lowest surface energy, by only 1 to 3%, of 8 endings of 5 low-index faces that aren't polar, each in its smallest cell, at chemical potentials midway between those of the film's equilibria with its two neighbouring solids. In rev-vdW-DF2's tests of this slab with Cl, CO and an adatom, a finer k-mesh than the energies' moved an energy of adsorption by up to 0.02 eV (1.3%), a wider cell (where the site was the same) by 0.02 eV (1.4%), and more held layers by 0.09 eV (6.0%), where the percentages are of those energies' mean size. The film is taken to be this form of the crystal, though it may grow in another, or be amorphous. The clean slab has no moment in rev-vdW-DF2, but r²SCAN+rVV10 has a magnetic state that is 5 meV an atom lower, which isn't used.", "method": "Plane-wave PAW DFT in our DFT code. rev-vdW-DF2 made the structures and vibrations, from starts that learned potentials proposed, and r²SCAN+rVV10, optB88-vdW and RPBE are single points on those structures. optB88-vdW is close kin to rev-vdW-DF2, so their agreement shows little. RPBE has no dispersion, so it binds large fragments too weakly, to the slab and to each other. A star marks what is adsorbed. Energies are electronic, with no zero-point energy unless they say so. PET-MAD ran with D3 dispersion. The slab is Al48Ti36, with its lowest 48 atoms held, in a cell of 1.37 nm² by 25 Å, with a dipole correction. Its k-mesh is 2×2 shifted for structures and 3×3 for energies, which are extrapolated from a Gaussian smearing of 0.2 eV. Each energy had a search for lower electronic states. rev-vdW-DF2's also tested for a magnet, and the other methods have spin only where it found one. Each layer is the lowest that was found with every copy whole and touching the slab, and with no atom of the slab over about 1.8 Å from its site. It has to repeat with the cell, so an order that doesn't fit is missed. Copies may not come within bonding distance, of about 1.25 single bonds, except by metal, Si or B atoms, or as bare P. Nothing here tests a layer against breaking up, or against a compound of the film.", "known_errors": ["Against 9 binding energies of H, O and small molecules on Ru, Rh and Ir, derived from measurements, the mean absolute error was 0.33 eV (29% of the mean size) in rev-vdW-DF2, 0.49 (43%) in r²SCAN+rVV10, 0.33 (29%) in optB88-vdW and 0.29 (25%) in RPBE. In rev-vdW-DF2, all of them were too strong. RPBE's error is mostly that of NH₃ and two alkanes, which it binds too weakly or not at all. In rev-vdW-DF2, 7 differences between them of over 0.2 eV (0.61 on average) were 25% off, and 100% had the right sign. So rev-vdW-DF2 missed our pass mark (0.2 eV and 25%, with differences under 50% off and 85% right in sign). Trends between faces are barely tested. No measured case had a halogen, a precursor or a large ligand, or was on Mo or a compound.", "Against the 7 densest layers seen in vacuum on Ru and Rh, the mean absolute error was 0.10 of a layer (17% of the mean size) in rev-vdW-DF2, 0.14 (23%) in r²SCAN+rVV10, 0.10 (17%) in optB88-vdW and 0.08 (14%) in RPBE. Ours end where one more molecule binds by under 30 kT, partly at assumed temperatures, and Cl's and Br's were 56% and 31% too dense in rev-vdW-DF2, though slow sticking may limit the measured ones. Against 2 measured falls of binding with coverage on Ru, the mean absolute error was 0.18 eV (41% of the mean size) in rev-vdW-DF2, 0.15 (34%) in r²SCAN+rVV10, 0.18 (40%) in optB88-vdW and 0.07 (16%) in RPBE. So rev-vdW-DF2 met our pass mark (20% in the layers, and 0.2 eV and 50% in the falls). No measured case was of a large ligand, or on Mo or a compound.", "For 42 random fragments and faces, a search twice as long from another seed differed by 0.010 eV a copy on average over 216 counts (4% of their mean change with coverage), and 0.24 at worst, where no atom of the slab had moved by over 0.8 Å. Where one had, it was 0.037 eV a copy on average over 69 counts (11% of their mean change with coverage), and 0.23 at worst.", "In 54 random cases with no spin in the narrower cells, VASP's r²SCAN+rVV10 gave the changes in a copy's mean energy with coverage within 0.011 eV of this program's on average (2.4% of their mean size), and 0.05 eV at worst."], "search": "At each count the learned potential PET-MAD began 64 to 128 relaxations, of ordered and random arrangements and of changes to the lowest. Another learned potential also ranked the lowest, with short anneals. DFT relaxed up to 4 of each count, and a lower one may exist.", "reaction": "½ O2(g) → O*", "how_to_read": "A further copy's energy is the mean for those added since the row before. Structures have z from the clean slab's highest atom. Only the last listed copy vibrates, with everything else still, and it needn't be a typical one.", "clean_face_in_rev-vdW-DF2": {"sides_Å": [[12.19, 0.0], [-4.06, 11.23]], "repeats_of_its_smallest_cell": 12, "work_function_eV": 4.29, "highest_atoms_Å": "Ti 6.10 0.00 -1.32; Ti 2.03 0.00 -1.32; Ti 10.16 0.00 -1.32; Ti 6.09 2.81 -1.32; Ti 2.03 2.81 -1.32; Ti 10.16 2.81 -1.32; Ti 6.09 5.62 -1.32; Ti 2.03 5.62 -1.32; Ti -2.03 5.62 -1.32; Ti 6.09 8.43 -1.32; Ti 2.03 8.43 -1.32; Ti -2.03 8.42 -1.32; Al 8.13 1.40 0.00; Al 4.06 1.40 0.00; Al 0.00 1.40 0.00; Al 8.13 4.21 0.00; Al 4.06 4.21 0.00; Al 0.00 4.21 0.00; Al 8.13 7.02 0.00; Al 4.06 7.02 0.00; Al 0.00 7.02 0.00; Al 8.13 9.83 0.00; Al 4.06 9.83 0.00; Al 0.00 9.83 0.00"}, "layers": [{"copies": 1, "per_nm²": 0.7, "each_further_copy_eV": {"rev-vdW-DF2": -4.49, "r²SCAN+rVV10": -4.57, "optB88-vdW": -4.62, "RPBE": -3.85, "range": "0.77 eV, 18% of their mean size (0.13 eV without RPBE)", "signs": "agree"}, "in_rev-vdW-DF2": {"copies_by_their_bonds": {"O to 2 Al and 2 Ti": 1}, "bonds_to_the_slab_Å": {"O–Al": "1.94", "O–Ti": "2.07"}, "mean_bader_charge_e": -1.62, "work_function_eV": 4.23, "largest_move_of_a_slab_atom_Å": 0.15, "the_last_copy's_wavenumbers_cm-1": "334 346 405", "structure_Å": "O 10.16 1.40 0.05"}}, {"copies": 3, "per_nm²": 2.2, "each_further_copy_eV": {"rev-vdW-DF2": -4.61, "r²SCAN+rVV10": -4.69, "optB88-vdW": -4.74, "RPBE": -3.98, "range": "0.76 eV, 17% of their mean size (0.13 eV without RPBE)", "signs": "agree"}, "mean_of_all_copies_eV": {"rev-vdW-DF2": -4.57, "r²SCAN+rVV10": -4.65, "optB88-vdW": -4.7, "RPBE": -3.93}, "in_rev-vdW-DF2": {"copies_by_their_bonds": {"O to 2 Al and 2 Ti": 3}, "bonds_to_the_slab_Å": {"O–Al": "1.89 to 1.92", "O–Ti": "2.08 to 2.12"}, "to_the_nearest_other_copy_Å": "2.85", "mean_bader_charge_e": -1.62, "work_function_eV": 4.17, "largest_move_of_a_slab_atom_Å": 0.24, "the_last_copy's_wavenumbers_cm-1": "344 361 445", "structure_Å": "O 2.03 6.98 0.05; O 2.03 9.83 0.06; O 6.10 1.44 0.06"}}, {"copies": 6, "per_nm²": 4.4, "each_further_copy_eV": {"rev-vdW-DF2": -4.41, "r²SCAN+rVV10": -4.56, "optB88-vdW": -4.56, "RPBE": -3.86, "range": "0.70 eV, 16% of their mean size (0.15 eV without RPBE)", "signs": "agree"}, "mean_of_all_copies_eV": {"rev-vdW-DF2": -4.49, "r²SCAN+rVV10": -4.61, "optB88-vdW": -4.63, "RPBE": -3.9}, "in_rev-vdW-DF2": {"copies_by_their_bonds": {"O to 2 Al and 2 Ti": 4, "O to 2 Al and 1 Ti": 2}, "bonds_to_the_slab_Å": {"O–Al": "1.75 to 1.93", "O–Ti": "2.08 to 2.19"}, "to_the_nearest_other_copy_Å": "2.82 to 2.96", "mean_bader_charge_e": -1.63, "work_function_eV": 4.11, "largest_move_of_a_slab_atom_Å": 0.4, "the_last_copy_is_bonded": "O to 2 Al and 1 Ti", "the_last_copy's_wavenumbers_cm-1": "285 411 650", "structure_Å": "O -2.05 9.81 0.08; O 2.07 1.39 0.12; O -0.52 2.84 0.70; O 2.02 4.23 0.06; O 2.03 7.06 0.05; O 11.66 -0.12 0.66"}}, {"copies": 9, "per_nm²": 6.6, "mean_of_all_copies_eV": {"rev-vdW-DF2": -4.5, "r²SCAN+rVV10": -4.65, "optB88-vdW": -4.66, "RPBE": -3.93}, "in_rev-vdW-DF2": {"copies_by_their_bonds": {"O to 2 Al and 2 Ti": 4, "O to 2 Al and 1 Ti": 2, "O to 2 Al": 2, "O to 2 Al and 3 Ti": 1}, "bonds_to_the_slab_Å": {"O–Al": "1.69 to 2.02", "O–Ti": "1.99 to 2.53"}, "to_the_nearest_other_copy_Å": "2.60 to 2.89", "copies_under_a_slab_atom": 5, "mean_bader_charge_e": -1.63, "work_function_eV": 4.28, "largest_move_of_a_slab_atom_Å": 1.71, "the_last_copy_is_bonded": "O to 2 Al and 1 Ti", "the_last_copy's_wavenumbers_cm-1": "307 415 680", "structure_Å": "O 6.02 9.94 0.04; O -3.71 9.33 -0.87; O 5.97 7.03 0.23; O 6.00 4.11 0.07; O 0.46 0.15 0.73; O 7.77 8.61 1.88; O 7.77 5.51 1.89; O 8.42 4.78 -0.87; O 8.62 2.77 0.78"}}, {"copies": 12, "per_nm²": 8.8, "mean_of_all_copies_eV": {"rev-vdW-DF2": -4.54, "r²SCAN+rVV10": -4.7, "optB88-vdW": -4.69, "RPBE": -3.94}, "in_rev-vdW-DF2": {"copies_by_their_bonds": {"O to 2 Al and 2 Ti": 7, "O to 2 Al": 3, "O to 2 Al and 1 Ti": 2}, "bonds_to_the_slab_Å": {"O–Al": "1.68 to 2.03", "O–Ti": "1.96 to 2.19"}, "to_the_nearest_other_copy_Å": "2.49 to 2.87", "copies_under_a_slab_atom": 7, "mean_bader_charge_e": -1.6, "work_function_eV": 4.83, "largest_move_of_a_slab_atom_Å": 0.93, "the_last_copy_is_bonded": "O to 2 Al and 1 Ti", "the_last_copy's_wavenumbers_cm-1": "285 423 707", "structure_Å": "O 6.01 9.85 -0.03; O -3.50 9.85 -0.86; O 6.03 6.99 0.03; O 5.99 4.06 0.10; O 0.71 1.25 -1.02; O -0.30 0.30 1.44; O 8.00 8.52 1.60; O 0.81 3.03 0.72; O 8.68 7.07 -0.81; O 7.96 5.55 1.65; O 8.41 4.52 -0.96; O 8.57 2.67 0.81"}}, {"copies": 15, "per_nm²": 11.0, "mean_of_all_copies_eV": {"rev-vdW-DF2": -4.57, "r²SCAN+rVV10": -4.73, "optB88-vdW": -4.73, "RPBE": -3.97}, "in_rev-vdW-DF2": {"copies_by_their_bonds": {"O to 2 Al and 2 Ti": 6, "O to 1 Al and 2 Ti": 3, "O to 2 Al": 3, "O to 2 Al and 1 Ti": 3}, "bonds_to_the_slab_Å": {"O–Al": "1.68 to 1.96", "O–Ti": "1.88 to 2.34"}, "to_the_nearest_other_copy_Å": "2.55 to 2.87", "copies_under_a_slab_atom": 9, "mean_bader_charge_e": -1.57, "work_function_eV": 4.67, "largest_move_of_a_slab_atom_Å": 1.44, "the_last_copy_is_bonded": "O to 2 Al and 1 Ti", "the_last_copy's_wavenumbers_cm-1": "274 415 742", "structure_Å": "O 1.76 6.82 0.16; O 6.33 9.86 -0.04; O -3.33 9.80 -0.93; O 6.30 7.04 -0.06; O 10.54 1.42 -0.11; O 5.93 4.19 0.02; O 0.76 1.26 -1.05; O 0.28 0.10 1.53; O 8.35 8.42 1.56; O 0.77 3.04 0.77; O 8.82 7.00 -0.89; O 8.03 5.51 1.64; O 8.45 4.44 -0.93; O 3.86 8.36 0.95; O 8.28 2.57 0.84"}}, {"copies": 18, "per_nm²": 13.1, "mean_of_all_copies_eV": {"rev-vdW-DF2": -4.6, "r²SCAN+rVV10": -4.77, "optB88-vdW": -4.76, "RPBE": -4.01}, "in_rev-vdW-DF2": {"copies_by_their_bonds": {"O to 2 Al and 2 Ti": 8, "O to 2 Al": 4, "O to 2 Al and 1 Ti": 3, "O to 1 Al and 2 Ti": 3}, "bonds_to_the_slab_Å": {"O–Al": "1.68 to 1.97", "O–Ti": "1.89 to 2.31"}, "to_the_nearest_other_copy_Å": "2.54 to 2.94", "copies_under_a_slab_atom": 11, "mean_bader_charge_e": -1.58, "work_function_eV": 4.92, "largest_move_of_a_slab_atom_Å": 1.31, "the_last_copy_is_bonded": "O to 2 Al and 2 Ti", "the_last_copy's_wavenumbers_cm-1": "367 387 626", "structure_Å": "O 8.31 2.69 0.86; O 1.73 9.69 0.19; O 3.59 11.14 1.98; O 8.36 4.49 -0.93; O 10.49 1.42 -0.07; O 8.08 5.55 1.68; O 4.06 8.23 0.90; O 0.73 1.26 -1.05; O 6.37 9.82 -0.07; O 0.74 3.04 0.76; O 6.40 6.96 -0.09; O -3.31 9.81 -0.93; O 0.28 0.11 1.52; O 1.76 6.90 0.17; O 8.39 8.44 1.56; O 8.88 7.02 -0.88; O 5.89 1.39 0.16; O 5.88 4.17 0.09"}}, {"copies": 21, "per_nm²": 15.3, "mean_of_all_copies_eV": {"rev-vdW-DF2": -4.6, "r²SCAN+rVV10": -4.78, "optB88-vdW": -4.76, "RPBE": -4.02}, "in_rev-vdW-DF2": {"copies_by_their_bonds": {"O to 2 Al and 2 Ti": 8, "O to 2 Al": 6, "O to 2 Al and 1 Ti": 3, "O to 1 Al and 2 Ti": 3, "O to 2 Al and 3 Ti": 1}, "bonds_to_the_slab_Å": {"O–Al": "1.67 to 2.01", "O–Ti": "1.90 to 2.52"}, "to_the_nearest_other_copy_Å": "2.50 to 2.91", "copies_under_a_slab_atom": 12, "work_function_eV": 5.17, "largest_move_of_a_slab_atom_Å": 1.65, "the_last_copy_is_bonded": "O to 2 Al", "the_last_copy's_wavenumbers_cm-1": "214 538 812", "structure_Å": "O 0.48 8.69 0.90; O 0.07 5.78 1.58; O 6.98 5.62 2.38; O 7.45 1.36 -0.86; O 10.05 1.47 0.07; O -1.91 7.12 -0.07; O 0.71 4.27 -0.90; O 5.79 9.85 -0.22; O 0.24 1.19 -0.92; O 3.38 8.26 0.94; O 10.35 4.31 -0.09; O 0.12 2.84 1.50; O 5.75 7.02 0.14; O -1.98 9.87 0.16; O 3.30 9.87 -0.97; O 7.96 2.82 1.62; O 7.85 8.33 0.88; O 0.65 6.97 -0.96; O 5.78 4.12 0.17; O 12.05 -0.05 1.66; O 3.99 11.14 1.57"}}, {"copies": 24, "per_nm²": 17.5, "mean_of_all_copies_eV": {"rev-vdW-DF2": -4.62, "r²SCAN+rVV10": -4.82, "optB88-vdW": -4.77, "RPBE": -4.04}, "in_rev-vdW-DF2": {"copies_by_their_bonds": {"O to 2 Al and 1 Ti": 8, "O to 2 Al and 2 Ti": 8, "O to 1 Al and 2 Ti": 4, "O to 2 Al": 4}, "bonds_to_the_slab_Å": {"O–Al": "1.69 to 1.97", "O–Ti": "1.93 to 2.20"}, "to_the_nearest_other_copy_Å": "2.53 to 3.03", "copies_under_a_slab_atom": 12, "mean_bader_charge_e": -1.58, "work_function_eV": 5.02, "largest_move_of_a_slab_atom_Å": 0.87, "the_last_copy_is_bonded": "O to 2 Al and 2 Ti", "the_last_copy's_wavenumbers_cm-1": "371 418 578", "structure_Å": "O 1.65 4.02 -0.18; O -0.62 2.70 0.91; O 0.62 8.53 0.91; O 3.56 5.57 0.71; O 8.63 5.66 0.71; O 3.45 8.32 0.91; O 8.74 2.92 0.91; O 4.06 2.81 1.97; O 2.08 1.35 0.21; O -2.08 9.88 0.21; O 8.13 8.42 1.97; O 7.63 11.19 0.71; O 9.00 1.13 -0.86; O 3.19 10.10 -0.86; O 6.05 4.27 0.21; O 6.14 6.97 0.21; O 4.56 0.04 0.71; O 5.72 9.64 -0.18; O 6.48 1.60 -0.18; O 4.06 11.23 1.68; O 0.00 5.62 1.68; O -1.65 7.21 -0.18; O 0.88 6.74 -0.86; O 11.32 4.49 -0.86"}}, {"copies": 26, "per_nm²": 19.0, "mean_of_all_copies_eV": {"rev-vdW-DF2": -4.66, "r²SCAN+rVV10": -4.85, "optB88-vdW": -4.81, "RPBE": -4.09}, "in_rev-vdW-DF2": {"copies_by_their_bonds": {"O to 2 Al": 8, "O to 2 Al and 2 Ti": 8, "O to 1 Al and 2 Ti": 6, "O to 2 Al and 1 Ti": 4}, "bonds_to_the_slab_Å": {"O–Al": "1.67 to 2.02", "O–Ti": "1.89 to 2.25"}, "to_the_nearest_other_copy_Å": "2.48 to 2.97", "copies_under_a_slab_atom": 13, "mean_bader_charge_e": -1.56, "work_function_eV": 5.81, "largest_move_of_a_slab_atom_Å": 1.8, "the_last_copy_is_bonded": "O to 1 Al and 2 Ti", "the_last_copy's_wavenumbers_cm-1": "224 477 611", "structure_Å": "O 3.94 8.28 1.74; O 6.43 1.52 -0.18; O 8.14 0.11 1.71; O 8.90 1.00 -1.02; O 0.11 8.65 1.74; O 4.01 0.05 0.42; O 1.42 7.04 -0.34; O 6.21 6.92 0.22; O 8.89 2.87 0.66; O 3.79 5.51 0.71; O -2.16 9.80 0.27; O 7.49 11.11 0.81; O -1.49 11.29 2.54; O -1.25 7.17 -0.38; O -0.59 1.63 -0.94; O 4.02 2.75 1.80; O 6.18 4.20 0.15; O -0.03 5.69 1.71; O 1.88 1.45 0.16; O 8.16 8.32 1.90; O -0.93 4.30 -0.78; O 8.78 5.65 0.59; O 1.59 4.14 -0.19; O -0.15 2.76 1.67; O 5.38 9.66 -0.22; O 2.63 9.91 -0.29"}}], "denser_layers": "With 27 copies PET-MAD's relaxations left no such layer: two copies came within bonding distance (22 starts); one of the slab's atoms left its site (10 starts). DFT didn't try that count. So the last row is where the search ended, and a real layer may saturate before or after it.", "unevenness": "In rev-vdW-DF2 these counts lie above patches of a thinner and a denser layer: 3 (0.27 eV a cell), 6 (1.01 eV a cell), 9 (1.39 eV a cell), 12 (1.43 eV a cell), 15 (1.26 eV a cell), 18 (0.96 eV a cell), 21 (1.21 eV a cell), 24 (0.79 eV a cell). Either the copies gather into islands, or the denser layer rebuilds the face, or the cell or the search missed a lower arrangement.", "whether_the_methods_agree_on_further_copies": {"margin_eV": 0.05, "on_each_member's_sign": {"agree": 3, "disagree": 0}, "on_each_pair's_order": {"agree": 2, "disagree": 0, "too_close_to_tell": 1}}, "doubts": ["Some of these results are doubtful; see the notes after them."], "notes_on_the_results": {"doubts": ["With 9, 12, 15, 18, 21, 24, 26 in the cell, atoms of the slab move by up to 1.8 Å, which the listed structures don't show. So those energies include a lifting of atoms or a rebuilding of the face, which wasn't searched for itself. They can lie several eV a cell above the lowest, so no further copy's energy is listed between such a row and the next."]}, "run_times": ["a search for a fragment's layers with the learned potential PET-MAD (114 atoms): 4,247 s on 16 vCPUs (AMD EPYC).", "anneals by molecular dynamics, and relaxations with a learned potential, and not DFT, 10 runs (85 to 110 atoms): 87 to 145 s each on one shared H100.", "relaxations with a learned potential, and not DFT, 10 runs (85 to 110 atoms): 1 to 2 s each on one shared H100.", "rev-vdW-DF2 relaxation of a slab in our DFT code, 40 runs (84 to 110 atoms): 24 to 193 s each on 16 vCPUs (AMD EPYC, Intel Xeon).", "rev-vdW-DF2 single point on a slab in our DFT code, with a search for lower electronic states, 12 runs (84 to 110 atoms): 22 to 547 s each on 16 vCPUs (AMD EPYC).", "r²SCAN+rVV10 single point on a slab in our DFT code, with a search for lower electronic states, 11 runs (84 to 110 atoms): 85 to 345 s each on 16 vCPUs (AMD EPYC).", "optB88-vdW single point on a slab in our DFT code, with a search for lower electronic states, 11 runs (84 to 110 atoms): 35 to 93 s each on 16 vCPUs (AMD EPYC).", "RPBE single point on a slab in our DFT code, with a search for lower electronic states, 11 runs (84 to 110 atoms): 26 to 77 s each on 16 vCPUs (AMD EPYC, Intel Xeon).", "rev-vdW-DF2 force constants of an adsorbate by finite differences in our DFT code, 10 runs (85 to 110 atoms): 115 to 161 s each on 16 vCPUs (AMD EPYC)."]}